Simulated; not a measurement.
{"material": "amorphous As₂₄Sb₇Se₆₉", "nominal_atomic_percent": {"As": 24.0, "Sb": 7.0, "Se": 69.0}, "how_its_cells_were_made": "A learned potential (a NEP) cooled 6 melts of about 100 atoms (starting temperature 1200 K) at 0.7 K/ps, under 0.3 GPa, and another, PET-MAD, annealed them. VASP, in r²SCAN+rVV10 without spin, then relaxed each glass's atoms and volume at 0 K. The melts were cooled under a load, which was chosen to bring six trial glasses near their measured densities. So fast a quench leaves more disorder than a real glass has, and the composition may really crystallise or unmix.", "cell": "Number 2 of 6. One cell's values scatter about the glass's.", "atoms_in_the_cell": {"As": 25, "Sb": 7, "Se": 71}, "structure": {"method": "A learned potential's quench, last relaxed in r²SCAN+rVV10 by our DFT code.", "cubic_cell_side_angstrom": 14.585, "positions_angstrom": {"As": [[9.82, 6.1, 10.01], [10.09, 4.34, 6.8], [14.19, 10.72, 8.92], [7.53, 8.72, 3.14], [4.14, 13.54, 12.3], [6.57, 2.75, 6.09], [13.66, 4.43, 6.71], [7.14, 1.86, 2.92], [2.99, 4.34, 7.78], [4.1, 10.96, 4.92], [12.59, 11.53, 4.91], [1.21, 1.37, 7.55], [6.21, 6.75, 12.14], [11.74, 2.9, 12.38], [5.9, 10.8, 7.98], [6.16, 14.19, 7.97], [5.07, 2.37, 10.75], [4.33, 7.48, 8.05], [6.07, 3.37, 13.77], [10.63, 8.44, 1.02], [1.62, 10.59, 0.79], [2.28, 2.77, 0.79], [7.12, 5.3, 3.91], [2.39, 7.94, 5.37], [10.23, 0.59, 1.64]], "Sb": [[0.18, 6.39, 3.13], [7.17, 12.83, 2.24], [2.46, 13.58, 2.23], [4.77, 9.85, 12.98], [12.12, 8.12, 7.72], [12.03, 6.16, 13.32], [12.52, 13.89, 12.77]], "Se": [[8.49, 7.41, 1.4], [0.26, 12.91, 8.19], [12.19, 13.83, 5.71], [10.03, 4.42, 13.0], [11.81, 6.33, 1.3], [2.64, 1.63, 3.06], [9.11, 4.03, 9.0], [11.91, 2.77, 6.9], [5.69, 0.34, 1.67], [3.86, 3.17, 12.75], [7.99, 13.12, 14.37], [0.86, 3.05, 5.85], [10.47, 0.93, 12.84], [5.04, 10.07, 1.03], [0.51, 3.92, 13.35], [2.28, 8.03, 9.23], [5.34, 11.72, 11.3], [12.17, 5.51, 9.73], [9.13, 13.98, 3.47], [6.07, 8.67, 9.15], [12.98, 7.68, 10.16], [1.82, 4.17, 9.89], [6.06, 14.18, 5.49], [8.76, 2.5, 1.27], [5.7, 7.21, 3.5], [8.77, 7.94, 5.11], [1.25, 7.0, 7.38], [11.97, 10.73, 7.96], [11.53, 1.95, 3.17], [5.64, 3.75, 2.71], [11.59, 12.44, 10.88], [3.86, 13.44, 5.32], [3.13, 8.84, 1.49], [10.66, 8.32, 13.15], [2.4, 5.69, 4.2], [13.16, 3.06, 14.45], [13.43, 11.0, 11.21], [0.38, 8.74, 4.3], [12.89, 5.19, 4.53], [14.26, 9.13, 0.5], [8.19, 11.15, 8.72], [0.42, 14.11, 0.72], [9.63, 11.46, 14.0], [0.33, 7.88, 13.24], [10.88, 8.55, 4.32], [13.18, 0.51, 3.99], [3.51, 1.86, 7.75], [1.95, 0.78, 14.0], [6.35, 10.52, 5.62], [1.03, 12.54, 4.12], [4.77, 5.35, 9.18], [10.49, 10.9, 3.93], [13.73, 11.92, 2.8], [8.43, 13.46, 8.16], [3.91, 7.59, 12.2], [7.1, 3.44, 11.57], [0.56, 2.58, 2.43], [9.61, 7.78, 8.29], [11.66, 12.34, 0.16], [1.37, 5.96, 14.19], [6.98, 1.88, 8.35], [8.92, 2.66, 5.49], [2.25, 14.12, 10.93], [2.27, 10.92, 13.11], [6.23, 5.68, 14.33], [2.45, 12.64, 8.98], [7.2, 8.88, 12.64], [2.95, 10.34, 6.89], [0.12, 2.62, 9.37], [6.01, 0.22, 11.37], [6.29, 5.14, 6.21]]}}, "density": {"method": "The volume that VASP's r²SCAN+rVV10 gave after the learned potential's quench.", "known_error": "It was about 4% under the measured density in 32 chalcogenide glasses and films.", "g_per_cm3": 4.46}, "thermal_conductivity": {"method": "Calculated by the harmonic theory of Allen and Feldman, in r²SCAN+rVV10 without spin, by our plane-wave PAW DFT code. That relaxed the cell's atoms again at its volume, to 0.003 eV/Å, and found its force constants by perturbation theory, at 300 eV and Γ. They were interpolated to 4×4×4 wavevectors, with the long-ranged forces of the Born charges. A mode's diffusivity sums its couplings to the others by the heat flux, and we gave that sum's delta function a Gaussian's standard deviation of 0.35 meV, which is four spacings of the lower half of the modes. The modes have Bose–Einstein statistics, and the structure is frozen at every temperature. Anharmonicity, the long free paths of sound waves, any electrons' heat and a film's interfaces are left out.", "known_error": "It usually reads low, and it failed its check on changes. For about 35 chalcogenide glasses and films at room temperature, it gave a median of about 0.75 of the measured value, and 0.6 to 1.15 for eight in ten. Most bulk selenides read about 0.7, as did Ge₂Sb₂Te₅, the best-measured film, while one laboratory's films and two Te-rich glasses mostly read high. It followed the changes among bulk Ge–Ga–Se glasses, but among like tellurides it did worse than assuming none. Other temperatures are unchecked, and many such glasses soften or crystallise below 600 K.", "cautions": ["Some of these results are doubtful; see the notes after them."], "at_300_k_w_per_m_k": 0.14, "along_x_y_and_z_at_300_k_w_per_m_k": [0.122, 0.178, 0.121], "by_temperature_w_per_m_k": {"100 K": 0.128, "150 K": 0.135, "200 K": 0.138, "250 K": 0.139, "300 K": 0.14, "400 K": 0.141, "500 K": 0.142, "600 K": 0.142}, "notes_on_the_results": {"cautions": ["In this cell, some interpolated modes away from Γ are imaginary, and are left out."]}}, "run_times": ["r²SCAN+rVV10 relaxation, perturbation theory with a field and Allen–Feldman sums in our DFT code (103 atoms): 1,228 s on 16 vCPUs (AMD EPYC)."]}